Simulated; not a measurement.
{"formula": "Ca6HfO8", "space_group": "Fm-3m", "property": "quasiparticle band gap", "method": {"name": "G₀W₀ from r²SCAN, without phonons or spin–orbit coupling, but for the values that name the coupling", "program": "dft", "known_error": "In our tests on 47 oxides of early transition metals, G₀W₀ from r²SCAN was nearly always too wide: by 0.3 eV on average against ten band gaps, and by 1.2 against 37 edges of absorption. With Ti, V or Cr that is probably partly because our basis is incomplete."}, "notes": ["For the gap with spin–orbit coupling, each band edge is moved as the coupling moves it in r²SCAN.", "Excitons absorb light below this gap: by some tens of meV in a covalent semiconductor, by up to several tenths of an eV in an oxide, and by 1 to 4 eV where molecular ions or separate groups, such as NO₂⁻ or VO₄³⁻, hold them.", "The DFT code gives the quasiparticle levels, and our own scripts extrapolate them in plane waves and k-points and interpolate them onto a denser mesh of k-points."], "structure": {"cell": {"a": 9.529}, "sites": [["Ca", "24d", 0, 0.25, 0.25], ["Hf", "4a", 0, 0, 0], ["O", "8c", 0.25, 0.25, 0.25], ["O", "24e", 0.2202, 0, 0]], "relaxed_in": "r²SCAN", "starting_structure": "a calculated one from the Materials Project"}, "values": {"band_gap_eV": 6.99, "gap_type": "direct", "valence_top_at": "Γ", "conduction_bottom_at": "Γ", "least_direct_gap_eV": 6.99, "numerical_error_eV": 0.09, "quasiparticle_weight_at_valence_top": 0.78, "quasiparticle_weight_at_conduction_bottom": 0.84, "gap_between_the_same_states_in_r²SCAN_eV": 4.7, "gap_between_the_same_states_with_bare_exchange_eV": 15.0, "band_gap_with_spin_orbit_eV": 6.95, "least_direct_gap_with_spin_orbit_eV": 6.95}, "ground_state": {"method": "r²SCAN", "program": "dft", "energy_above_hull_meV_per_atom": 12, "band_gap_eV": 4.7, "band_gap_with_spin_orbit_eV": 4.66, "magnetic_order": "none"}, "notes_on_the_results": {"notes": ["On 27 k-points, with the screening and the empty bands cut off at 100 eV, G₀W₀'s gap is an unconverged 6.61 eV. Extrapolating the mesh, from 16 and 27 points, changes that by 0.00 eV. Extrapolating the basis, by runs with harder PAW files and cutoffs of up to 260 eV on a coarser mesh, and by a remainder that is fitted to higher cutoffs in small cells, changes it by +0.38 eV. The numerical error is about ±0.09 eV, mostly from the basis."]}, "run_times": {"this_property": ["G₀W₀@r²SCAN quasiparticle energies with their ground state, 5 runs (15 atoms): from 9 s (4 k-points, 558 bands, 100 eV screening cutoff) to 33 s (4 k-points, 1,108 bands, 165 eV screening cutoff) on 4 vCPUs (AMD EPYC), summing to 99 s.", "G₀W₀@r²SCAN quasiparticle energies with their ground state (15 atoms, 4 k-points, 2,126 bands, 260 eV screening cutoff): 29 s on 16 vCPUs (AMD EPYC).", "r²SCAN single point with band energies (15 atoms, 4×4×4 k-mesh, bands at 4 k-points): 12 s on 4 vCPUs (AMD EPYC).", "r²SCAN+SOC single point with band energies (15 atoms, 4×4×4 k-mesh, with a search for the band edges over many further k-points): 9 s on 16 vCPUs (AMD EPYC).", "Together these used 18 vCPU-minutes."]}}